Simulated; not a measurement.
{"formula": "Ga2GeV12S24", "space_group": "Imm2", "property": "orbital make-up of the electronic states", "method": {"name": "r²SCAN, with Löwdin's projections of the states", "program": "our DFT code", "known_error": "In our tests on 61 crystals, our DFT code and VASP agreed within 0.05 eV on a centre and 1 point on a share nine times in ten, but another choice of orbitals often changes a share by 10 to 60% of itself, and typically moves a centre by 0.1 eV, or by 0.3 for an early metal's d and 0.7 for a metal's p."}, "notes": ["Our DFT code projects the states on free atoms' orbitals, made orthogonal by Löwdin's method, and our own script averages over energy, so counts and shares are approximate.", "A shell's centre is the mean energy of the middle 80% of its filled states, over all its element's atoms, and its marks are the means around their 10% and 90% points. Its count includes its share of the bonds, so a formally empty shell has one too.", "Energies are from the valence-band top, and states are counted down to −17 eV. A shell may have gaps between its marks, so its centre is a mean and needn't be a level. Weight in a distant band can pull a mark far out, and the centre too.", "The shares of the highest filled and the lowest empty state are means over any states that are degenerate with them. Those within 0.3 eV can differ, since a flatter band nearby can outweigh that state.", "The rest of the states lies in shells that aren't named, such as most elements' outer s, or in no orbital, as between the atoms. Most metals' empty p shells aren't projected on, so their neighbours' counts and shares take in part of that weight.", "The remaining notes are on the crystal's structure and ground state.", "r²SCAN can choose the wrong magnetic order, or give one to a crystal that really has none."], "caution": "The crystal's structure or ground state is in some doubt; see the notes after the results.", "structure": {"cell": {"a": 6.88, "b": 20.606, "c": 9.751}, "sites": [["Ga", "4d", 0, 0.3342, -0.0002], ["Ge", "2a", 0, 0, 0.0006], ["V", "4c", 0.2149, 0, 0.6123], ["V", "4d", 0, 0.0716, 0.3893], ["V", "4d", 0, 0.262, 0.3933], ["V", "4d", 0, 0.4014, 0.3974], ["V", "8e", 0.2105, 0.3322, 0.6057], ["S", "4c", 0.253, 0, 0.3739], ["S", "4c", 0.2718, 0, 0.8709], ["S", "4d", 0, 0.0843, 0.6279], ["S", "4d", 0, 0.0901, 0.1314], ["S", "4d", 0, 0.2428, 0.1346], ["S", "4d", 0, 0.2463, 0.6266], ["S", "4d", 0, 0.4182, 0.6294], ["S", "4d", 0, 0.4228, 0.1412], ["S", "8e", 0.2304, 0.1675, 0.3621], ["S", "8e", 0.2434, 0.1671, 0.8711]], "relaxed_in": "r²SCAN", "starting_structure": "a calculated one from the Materials Project"}, "values": {"filled_shells": {"Ga 4s": {"electrons_per_atom": 1.0, "centre_eV": -8.68, "lower_mark_eV": -14.4, "upper_mark_eV": -4.3}, "Ga 4p": {"electrons_per_atom": 1.7, "centre_eV": null, "lower_mark_eV": null, "upper_mark_eV": -2.5}, "Ge 4s": {"electrons_per_atom": 1.3, "centre_eV": -11.12, "lower_mark_eV": -15.5, "upper_mark_eV": -6.2}, "Ge 4p": {"electrons_per_atom": 2.1, "centre_eV": null, "lower_mark_eV": null, "upper_mark_eV": -3.1}, "V 3d": {"electrons_per_atom": 3.8, "centre_eV": -2.54, "lower_mark_eV": -6.3, "upper_mark_eV": -0.4}, "S 3p": {"electrons_per_atom": 4.5, "centre_eV": -3.79, "lower_mark_eV": -5.9, "upper_mark_eV": -2.0}}, "shares_within_0.3_eV_of_the_valence_band_top_percent": {"V 3d": 80, "S 3p": 16, "the rest": 4}, "shares_within_0.3_eV_of_the_conduction_band_bottom_percent": {"V 3d": 86, "S 3p": 9, "the rest": 4}, "shares_of_the_highest_filled_state_percent": {"V 3d": 73, "S 3p": 21, "Ga 4p": 1, "the rest": 5}, "shares_of_the_lowest_empty_state_percent": {"V 3d": 85, "S 3p": 10, "the rest": 5}, "other_spins_edge_below_the_valence_band_top_eV": 0.24, "other_spins_edge_above_the_conduction_band_bottom_eV": 0.27, "top_and_bottom_have_opposite_spins": false}, "ground_state": {"method": "r²SCAN", "program": "our DFT code", "energy_above_hull_meV_per_atom": 2, "magnetic_order": "ferrimagnetic", "kind_of_order_is_decided_in_this_method": false}, "notes_on_the_results": {"notes": ["Part of Ga 4p lies far down, among the s bands, which pull its lower mark down to −13.9 eV, and can pull its centre too, which comes out at −7.56 eV, so neither is given as a value.", "Part of Ge 4p lies far down, among the s bands, which pull its lower mark down to −14.2 eV, and can pull its centre too, which comes out at −7.54 eV, so neither is given as a value.", "The remaining notes are on the crystal's structure and ground state.", "The magnetic order is undecided, since the lowest states are too close to rank with confidence.", "Against the structure on which the magnetic orders were first compared, the lowest one's relaxation shifts atoms by up to 0.07 Å.", "Calculated moments can open a gap as narrow as this crystal's in one that is really a metal, as r²SCAN's do in TaSe₂, though a real gap may also be wider."]}, "run_times": {"this_property": ["Our DFT code, r²SCAN single point with density of states (39 atoms, 5×5×5 k-mesh, 9×9×9 k-mesh for the density of states, spin-polarised): 14 min on 16 vCPUs (AMD EPYC)."]}}